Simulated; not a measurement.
{"material": "amorphous Zn₆₁Ga₂₃In₁₆ oxide", "family": "amorphous oxide semiconductors", "design": {"base": "Zn", "second": "In", "second_percent": 16, "third": "Ga", "third_percent": 23, "fourth": null, "fourth_percent": 0}, "nominal_atomic_percent": {"Ga": 10.48, "In": 7.29, "O": 54.44, "Zn": 27.79}, "method": "One cell of this glass, which learned potentials quenched from the melt and DFT then relaxed. One cell's values scatter about the glass's. Springs kept the hot anions from pairing. So fast a quench leaves more disorder than a real glass has, and the composition may really crystallise or unmix. VASP then calculated the cells in r²SCAN+rVV10 at one k-point, without spin. A cell counts as relaxed if no force is over 0.15 eV/Å. A learned potential proposes how the ions follow a strain or a field, and directions in which it slides are pinned. That can leave one cell's modulus a fifth too high. The moduli are Voigt's averages, an upper bound. Neighbours are counted within 1.32 times the cation's usual distance to its three nearest anions, and their means are over the cations. The mean bond length averages each kind of bond's median. The formation energy is from the elements' crystals and molecules, whose runs had their own cutoff and k-meshes, with no correction. The electrons' responses are plain r²SCAN's. The spectrum is of independent electrons on a finer mesh, with the empty bands raised by HSE06's shift. Tauc's line is fitted where α is 30,000 to 200,000 per cm, and no gap is given where it ends well below the cells' lowest transitions. The index is at 633 nm, from ε∞ in a finite field, with that spectrum's dispersion.", "check_against_measurements": {"summary": "Against measurements on dense films and bulk glasses of oxides and oxynitrides, this method's mean error, and its root-mean-square error in a change, were: density 1% low and 5% (45 cases); Young's modulus 18% low and 21% (29 cases); index 1% high and 3% (34 cases); dielectric constant κ 3% low and 37% (76 cases); Tauc gap 13% low and 23% (31 cases, and 1 with no value). Over amorphous materials of all sorts, they were 1% high and 2% for 50 bond lengths, and 1% high and 13% for 53 coordination numbers. No formation energy or thermal conductivity was compared.", "properties": {"density": {"bar": "met", "least_change_taken_as_resolved": "12%"}, "Young's modulus": {"bar": "missed, with an error in a change of 21% (23% among films), against a bar of 11% and 64% for predicting no change", "least_change_taken_as_resolved": "26%"}, "refractive index": {"bar": "missed, with an error in a change of 4.1% among films, against a bar of 3.5% and 19% for predicting no change", "least_change_taken_as_resolved": "7%"}, "dielectric constant κ": {"bar": "missed, with an error in a change of 37% (45% among films), against a bar of 15% and 90% for predicting no change", "least_change_taken_as_resolved": "57%"}, "mean bond length": {"bar": "missed, with an error in a change of 2.7% among films, against a bar of 2% and 22% for predicting no change", "least_change_taken_as_resolved": "4%"}, "mean coordination number": {"bar": "missed, with an error in a change of 13% (15% among films), against a bar of 10% and 69% for predicting no change", "least_change_taken_as_resolved": "17%"}}}, "atoms_in_the_cell": {"Ga": 11, "In": 7, "O": 55, "Zn": 28}, "density_g_per_cm3": 5.835, "youngs_modulus_gpa": 101.564, "mean_coordination": 4.522, "mean_bond_length_angstrom": 1.998, "formation_energy_ev_per_atom": -1.727, "bulk_modulus_gpa": 111.679, "shear_modulus_gpa": 37.66, "failures": [], "structure_from_the_learned_potential": {"cubic_cell_side_angstrom": 10.708, "positions_angstrom": {"Ga": [[3.08, 2.717, 5.621], [5.29, 3.824, 8.078], [2.479, 7.616, 7.743], [7.17, 6.238, 3.397], [4.025, 9.658, 2.125], [0.463, 5.618, 10.151], [4.655, 4.994, 4.974], [5.677, 1.003, 5.031], [10.25, 9.189, 2.349], [9.13, 1.554, 1.924], [5.438, 8.248, 4.471]], "In": [[4.889, 9.014, 9.99], [9.396, 7.559, 4.563], [0.03, 9.292, 6.936], [9.196, 4.651, 1.7], [1.723, 4.701, 2.783], [8.51, 3.683, 4.923], [2.186, 7.503, 4.372]], "O": [[10.6, 0.305, 2.287], [3.347, 3.955, 4.138], [5.67, 9.998, 1.286], [8.928, 5.521, 3.86], [1.239, 0.319, 6.929], [3.656, 8.354, 0.84], [7.27, 1.844, 5.599], [7.436, 7.683, 7.58], [6.045, 9.894, 5.116], [6.257, 2.34, 8.544], [6.264, 4.696, 4.118], [2.012, 5.897, 7.38], [10.692, 2.879, 1.968], [9.131, 9.715, 5.603], [5.23, 1.737, 3.432], [8.574, 1.358, 0.18], [6.138, 5.377, 8.466], [0.589, 8.829, 0.835], [9.941, 2.062, 4.911], [0.561, 3.895, 9.489], [2.808, 6.51, 2.583], [5.835, 2.621, 0.917], [0.984, 0.999, 10.056], [8.221, 3.06, 2.785], [2.652, 3.297, 1.439], [1.401, 8.818, 8.64], [6.737, 8.003, 10.413], [10.262, 7.281, 6.451], [6.79, 10.396, 7.94], [4.953, 5.434, 0.355], [7.958, 0.376, 2.811], [9.441, 1.934, 7.995], [3.749, 3.836, 9.153], [0.294, 5.591, 1.315], [4.637, 6.788, 5.501], [8.356, 4.281, 10.243], [5.829, 7.52, 2.767], [2.097, 6.416, 10.114], [3.911, 10.626, 9.181], [7.247, 7.444, 4.867], [9.342, 4.619, 6.797], [4.191, 1.125, 6.212], [0.436, 8.538, 3.81], [1.593, 3.233, 6.583], [9.84, 6.619, 9.396], [7.303, 5.527, 1.661], [4.532, 3.824, 6.405], [1.016, 5.72, 4.449], [2.297, 1.424, 4.394], [3.756, 9.064, 3.862], [8.736, 8.204, 2.458], [2.282, 8.616, 6.132], [2.997, 0.38, 1.749], [9.513, 9.662, 8.818], [4.225, 7.58, 8.463]], "Zn": [[6.31, 0.962, 1.951], [8.904, 6.438, 7.637], [0.599, 1.695, 3.565], [7.252, 2.653, 10.273], [7.396, 9.209, 6.359], [6.356, 3.649, 2.464], [2.071, 0.016, 8.711], [8.603, 0.561, 4.609], [2.708, 10.491, 5.558], [6.87, 5.784, 10.384], [5.711, 6.866, 7.28], [1.106, 2.722, 0.307], [10.585, 8.353, 9.794], [0.492, 5.376, 6.248], [9.387, 3.793, 8.648], [3.879, 5.917, 9.544], [4.516, 6.67, 1.682], [5.109, 0.742, 8.003], [7.702, 1.358, 7.477], [9.799, 0.752, 9.538], [3.415, 1.977, 2.771], [7.109, 8.675, 1.591], [2.096, 4.114, 8.211], [0.168, 1.924, 6.648], [1.395, 10.659, 0.901], [1.915, 7.417, 1.05], [4.238, 3.569, 0.344], [7.728, 8.974, 9.053]]}}, "structure_relaxed_by_dft": {"cubic_cell_side_angstrom": 10.68, "positions_angstrom": {"Ga": [[3.053, 2.708, 5.607], [5.293, 3.81, 8.048], [2.473, 7.593, 7.74], [7.153, 6.23, 3.395], [4.018, 9.639, 2.123], [0.441, 5.608, 10.122], [4.625, 4.984, 4.953], [5.655, 1.019, 5.023], [10.234, 9.174, 2.361], [9.096, 1.54, 1.922], [5.433, 8.243, 4.468]], "In": [[4.894, 8.997, 9.971], [9.413, 7.499, 4.551], [0.049, 9.264, 6.91], [9.164, 4.634, 1.693], [1.687, 4.692, 2.769], [8.457, 3.661, 4.918], [2.209, 7.465, 4.38]], "O": [[10.582, 0.324, 2.275], [3.312, 3.948, 4.111], [5.665, 9.973, 1.27], [8.908, 5.486, 3.851], [1.247, 0.324, 6.894], [3.642, 8.333, 0.837], [7.25, 1.852, 5.592], [7.405, 7.662, 7.569], [6.046, 9.887, 5.104], [6.254, 2.321, 8.519], [6.25, 4.684, 4.124], [2.035, 5.869, 7.348], [10.675, 2.91, 1.977], [9.129, 9.683, 5.586], [5.225, 1.762, 3.418], [8.545, 1.335, 0.174], [6.164, 5.357, 8.417], [0.584, 8.814, 0.833], [9.902, 2.062, 4.884], [0.552, 3.883, 9.459], [2.809, 6.485, 2.587], [5.817, 2.605, 0.906], [0.992, 1.01, 10.024], [8.184, 3.033, 2.771], [2.64, 3.311, 1.425], [1.396, 8.805, 8.629], [6.73, 7.968, 10.405], [10.241, 7.252, 6.452], [6.753, 10.348, 7.935], [4.948, 5.417, 0.341], [7.935, 0.327, 2.797], [9.411, 1.925, 7.975], [3.748, 3.816, 9.124], [0.281, 5.611, 1.319], [4.593, 6.785, 5.474], [8.345, 4.27, 10.228], [5.812, 7.516, 2.765], [2.083, 6.405, 10.077], [3.903, 10.605, 9.182], [7.241, 7.426, 4.876], [9.288, 4.601, 6.777], [4.166, 1.12, 6.204], [0.468, 8.527, 3.817], [1.555, 3.25, 6.553], [9.778, 6.608, 9.379], [7.27, 5.504, 1.663], [4.511, 3.81, 6.383], [0.984, 5.718, 4.434], [2.293, 1.415, 4.374], [3.739, 9.072, 3.873], [8.732, 8.158, 2.47], [2.272, 8.591, 6.125], [2.998, 0.398, 1.74], [9.49, 9.644, 8.777], [4.228, 7.565, 8.451]], "Zn": [[6.297, 0.963, 1.941], [8.856, 6.409, 7.608], [0.6, 1.701, 3.558], [7.235, 2.642, 10.239], [7.399, 9.171, 6.341], [6.319, 3.645, 2.455], [2.075, 0.031, 8.676], [8.575, 0.545, 4.596], [2.716, 10.442, 5.505], [6.87, 5.795, 10.349], [5.687, 6.851, 7.25], [1.107, 2.719, 0.303], [10.548, 8.334, 9.769], [0.495, 5.323, 6.238], [9.347, 3.777, 8.62], [3.861, 5.897, 9.515], [4.512, 6.647, 1.673], [5.085, 0.739, 7.982], [7.686, 1.321, 7.462], [9.79, 0.748, 9.511], [3.408, 2.0, 2.758], [7.112, 8.666, 1.607], [2.089, 4.091, 8.196], [0.152, 1.908, 6.62], [1.408, 10.627, 0.884], [1.903, 7.393, 1.056], [4.227, 3.553, 0.34], [7.72, 8.939, 9.043]]}}, "run_times": ["melt and quench on the learned potential PET-MAD-S 1.6 (with VASP's single points, to correct its pressure), 6 runs (101 atoms): 1,813 to 3,411 s each on 16 vCPUs (AMD EPYC, Intel Xeon).", "r²SCAN+rVV10 relaxation in VASP, 6 runs (101 atoms): 683 to 6,403 s each on 16 vCPUs (AMD EPYC, Intel Xeon).", "r²SCAN response to a field in VASP, 4 runs (101 atoms): 3,113 to 3,435 s each on 16 vCPUs (AMD EPYC).", "r²SCAN+rVV10 force constants in VASP, 4 runs (101 atoms): 1,655 to 4,510 s each on 16 vCPUs (AMD EPYC, Intel Xeon).", "r²SCAN+rVV10 elastic constants in VASP, 6 runs (101 atoms): 2,160 to 6,350 s each on 16 vCPUs (AMD EPYC, Intel Xeon).", "HSE06 levels in VASP, 4 runs (101 atoms): 425 to 596 s each on 16 vCPUs (AMD EPYC, Intel Xeon).", "r²SCAN optical spectrum in VASP, 4 runs (101 atoms): 1,478 to 3,690 s each on 16 vCPUs (AMD EPYC, Intel Xeon)."]}